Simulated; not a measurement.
{"formula": "Ra2VCl6", "space_group": "P2_1/c", "property": "band gap", "method": {"name": "HSE06, without phonons or spin–orbit coupling, but for the values that name the coupling", "program": "dft", "known_error": "In our tests on 44 magnetic insulators of 3d metals, HSE06 missed the measured gap, mostly an edge of absorption, by 0.7 eV on average, and was usually too wide."}, "notes": ["Excitations within a partly filled d shell can absorb light far below this gap.", "That is with the moments along c, and is only an estimate, since a magnet's band edges may be other states in the two methods.", "Coordinates of k are in the reciprocal axes of the conventional cell.", "The remaining notes are on the crystal's structure and ground state.", "Nearly all the compounds of Ra from which the hull is built are copies of like elements' compounds, so a missing competing phase is likelier than usual.", "r²SCAN+U+rVV10 can choose the wrong magnetic order, or give one to a crystal that really has none."], "caution": "The crystal's structure or ground state is in some doubt; see the notes after the results.", "structure": {"cell": {"a": 6.976, "b": 6.915, "c": 12.043, "beta": 125.27}, "sites": [["Ra", "4e", 0.2541, 0.0221, 0.7509], ["V", "2a", 0, 0, 0], ["Cl", "4e", 0.2103, -0.0036, 0.2484], ["Cl", "4e", 0.2457, 0.7301, 0.0184], ["Cl", "4e", 0.2892, 0.2278, 0.0205]], "relaxed_in": "r²SCAN+U+rVV10 (U = 1 eV on V)", "starting_structure": "a guess, made by putting other elements into another crystal's structure, with its cell estimated from like compounds, by learned potentials and a fit to DFT's volumes"}, "values": {"band_gap_eV": 3.76, "gap_type": "indirect", "valence_top_at": "zone-boundary point k = (0.5, 0.5, 0)", "conduction_bottom_at": "Γ", "least_direct_gap_eV": 3.89, "least_direct_gap_at": "Γ", "band_gap_with_spin_orbit_eV": 3.77, "sizes_of_the_largest_moments_within_atomic_spheres_μB": {"V": 2.45}}, "ground_state": {"method": "r²SCAN+U+rVV10", "program": "dft", "energy_above_hull_meV_per_atom": 0, "band_gap_eV": 3.01, "band_gap_with_spin_orbit_eV": 3.02, "magnetic_order": "antiferromagnetic"}, "notes_on_the_results": {"notes": ["The gap with spin–orbit coupling is HSE06's, plus the 0.01 eV that the coupling adds to the gap in r²SCAN+U+rVV10 on this structure.", "The remaining notes are on the crystal's structure and ground state.", "The crystal's relaxation moved far from the starting structure."]}, "run_times": {"this_property": ["HSE06 single point with band energies (18 atoms, 12 k-points, bands at 6 k-points, spin-polarised): 48 s on 32 vCPUs (Intel Xeon)."]}}